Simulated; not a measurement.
{"formula": "RbEuBi", "space_group": "P4/nmm", "property": "relaxed structure and formation energy", "method": {"name": "r²SCAN+rVV10", "program": "our DFT code"}, "notes": ["A learned potential took the relaxation's first steps, and DFT finished it. No distortion of lower symmetry was looked for, except any that an order of spins or orbitals brings, so the crystal may be unstable against one.", "The values with spin–orbit coupling rest on a further run, with no atom moved and the spins started along c. All the others leave it out. In our tests on six compounds, our DFT code and VASP differed by 0.01 eV per atom on average in the coupling's effect on the formation energy.", "The hull is built from a list of measured and predicted phases of these elements, in the same method. Most of those were relaxed by a learned potential and then loosely by DFT, which in a few left the potential's cell as it was.", "Without spin–orbit coupling, which lowers free atoms of Tl, Pb, Bi and Po, the cohesive energy is too high.", "r²SCAN can make the volume of a compound of divalent Eu 5% too small.", "Its two gaps alone don't show whether spin–orbit coupling has inverted the bands.", "With spin–orbit coupling a gap in r²SCAN+rVV10 is usually too narrow, unless the bands are inverted, so it needn't be nearer the real one than the gap without.", "r²SCAN+rVV10 can choose the wrong magnetic order, or give one to a crystal that really has none."], "caution": "Some of these results are doubtful; see the notes after them.", "structure": {"origin_choice": 2, "cell": {"a": 5.545, "c": 8.737}, "sites": [["Rb", "2c", 0.25, 0.25, 0.3675], ["Eu", "2a", 0.75, 0.25, 0], ["Bi", "2c", 0.25, 0.25, 0.7919]], "relaxed_in": "r²SCAN+rVV10", "before_relaxation": {"source": "a calculated one, made by putting other elements into a structure from the Materials Project or the Crystallography Open Database and relaxing it with the learned potential PET-OMat", "space_group": "P4/nmm", "origin_choice": 2, "cell": {"a": 5.637, "c": 8.912}, "sites": [["Rb", "2c", 0.25, 0.25, 0.3624], ["Eu", "2a", 0.75, 0.25, 0], ["Bi", "2c", 0.25, 0.25, 0.7921]]}}, "values": {"formation_energy_eV_per_atom": -0.813, "energy_above_hull_meV_per_atom": 15, "cohesive_energy_eV_per_atom": 2.74, "band_gap_eV": 0.25, "gap_is_direct": false, "least_direct_gap_eV": 0.34, "density_g_per_cm3": 5.52, "volume_Å3_per_atom": 44.77, "magnetic_order": "ferromagnetic", "kind_of_order_is_decided_in_this_method": false, "net_moment_μB_per_formula_unit": 7.0, "formation_energy_with_spin_orbit_eV_per_atom": -0.8, "band_gap_with_spin_orbit_eV": 0.06, "dimensions_of_bonding": 3, "is_polar": false, "nearest_neighbours_Å": {"Eu–Bi": 3.32, "Rb–Bi": 3.71}, "neighbours": {"Rb": "5 Bi (1 at 3.71 and 4 at 4.16 Å), 4 Eu at 4.24 Å and 4 Rb at 4.55 Å", "Eu": "4 Bi at 3.32 Å, 4 Eu at 3.92 Å and 4 Rb at 4.24 Å", "Bi": "4 Eu at 3.32 Å and 5 Rb (1 at 3.71 and 4 at 4.16 Å)"}, "lowest_mixture_of_other_formulas": [{"formula": "Rb3Bi", "space_group": "Fm-3m", "share_of_atoms": 0.444, "formation_energy_eV_per_atom": -0.48, "structure_is_from": "the Materials Project"}, {"formula": "Eu5Bi3", "space_group": "Pnma", "share_of_atoms": 0.296, "formation_energy_eV_per_atom": -1.081, "structure_is_by_analogy": true}, {"formula": "Eu4Bi3", "space_group": "I-43d", "share_of_atoms": 0.259, "formation_energy_eV_per_atom": -1.138, "structure_is_from": "the Materials Project"}], "energy_above_that_mixture_meV_per_atom": 15}, "notes_on_the_results": {"notes": ["The formation energy is relative to bcc Rb, distorted bcc Eu (antiferromagnetic in r²SCAN+rVV10) and rhombohedral Bi.", "The Eu₅Bi₃ in the mixture lies 10 meV per atom below a measured form, which is in space group P6_3/mcm (COD 4002407).", "Learned potentials relaxed some other structures of this formula and put them higher, and DFT didn't calculate them. The nearest is in space group Pnma, and is estimated to lie about 140 meV per atom higher.", "The relaxed crystal is itself among the listed phases, one from OQMD.", "The magnetic order is undecided, since the lowest states are too close to rank with confidence.", "The gap depends on the order: in r²SCAN+rVV10 and on the same k-points, another state, with opposed spins and no net moment, has a gap that is 0.06 eV wider.", "The band gap runs from the top of the valence bands at a point near k = (0.29, 0.29, 0) in the majority spin to the bottom of the conduction bands at Γ in the other. The least direct gap within one spin lies at M. r²SCAN puts europium's filled 4f states too high, so the real gap may be much wider than r²SCAN's. Here k is in the reciprocal axes of the conventional cell."], "on_the_method": {"known_error": "On compounds with a large volume per atom in our tests, it missed measured formation enthalpies by 0.06 eV per atom and volumes by 1.7% on average. Its competing phases and elements may have used any of our builds. Put on one zero, their energies agreed within 0.13 meV per atom in nine of ten, but about one magnetic run in fifty ended in another state."}}, "run_times": {"relaxation_and_ground_state": ["Our DFT code, r²SCAN+rVV10 single point, 9 runs (spin-polarised): from 14 s (6 atoms, 64 k-points, light settings) to 36 s (6 atoms, 256 k-points) on 4 vCPUs (Intel Xeon), summing to 3.1 min.", "Our DFT code, r²SCAN+rVV10 single point, 2 runs (12 atoms, 32 k-points, spin-polarised, light settings): 10 s each on 16 vCPUs (Intel Xeon).", "Our DFT code, r²SCAN+rVV10 relaxation (6 atoms, 64 k-points, spin-polarised, 5 steps): 34 s on 4 vCPUs (Intel Xeon).", "Our DFT code, r²SCAN+rVV10 relaxation, 3 runs (spin-polarised, 2 steps): from 8 s (6 atoms, 150 k-points) to 18 s (12 atoms, 100 k-points) on 16 vCPUs (Intel Xeon), summing to 37 s.", "Our DFT code, r²SCAN+rVV10 single point with band energies, 2 runs (6 atoms, 200 k-points, spin-polarised): 16 s (bands at 27 k-points) and 33 s (bands at 67 k-points) on 16 vCPUs (Intel Xeon).", "Our DFT code, r²SCAN+rVV10 single point with band energies (6 atoms, 75 k-points, bands at 14 k-points, spin-polarised): 23 s on 4 vCPUs (Intel Xeon).", "Our DFT code, r²SCAN+rVV10+SOC single point with band energies, 2 runs (6 atoms, 75 k-points): 16 s (bands at 14 k-points) and 17 s (with a search for the band edges over many further k-points) on 16 vCPUs (Intel Xeon).", "Together these used 53 vCPU-minutes."]}}